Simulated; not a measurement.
{"title": "HF breaking the Si–Ge dimer bond of (*Ge)₂(*GeH)SiF, with H₂O as the proton's relay, on Si(100)-(2×1), with one H on each dimer atom", "sort": "cleavage of a dimer bond", "process": "chemical etching, by neutral molecules or atoms in a vacuum, with no ions, light or solvent", "equation": "(*Ge)₂(*GeH)SiF + HF(g) + H₂O(g) → (*Ge)₂SiF₂ + *GeH₂ + H₂O(g)", "notation": "A star marks an atom that is bound to the rest of the solid, a dot a dangling bond, and (g) one molecule or atom in the gas.", "surface": "Si(100)-(2×1), with one H on each dimer atom. Ge took the place of three of the Si atoms that bind the reacting atom to the solid. On the reacting Si atom, F took the place of H.", "molecules": ["HF, hydrogen fluoride", "H₂O, water"], "series": [{"series": "A molecule breaks one of a surface atom's bonds (the etchant: HF; the surface: Si(100)-(2×1), with one H on each dimer atom; the site: 1; the bond: to *GeH (a dimer bond); the atom's end groups: F; the atom's bonds to the solid: 3; the atom's replaced neighbours: 3 Ge)", "what_changes": "the proton's relay", "here": "H₂O"}, {"series": "A molecule breaks one of a surface atom's bonds (the etchant: HF; the proton's relay: H₂O; the surface: Si(100)-(2×1), with one H on each dimer atom; the site: 1; the atom's end groups: F; the atom's bonds to the solid: 3; the atom's replaced neighbours: 3 Ge; the kind of bond: one to the solid)", "what_changes": "the bond", "here": "to *GeH (a dimer bond)"}, {"series": "A molecule breaks one of a surface atom's bonds (the etchant: HF; the proton's relay: H₂O; the surface: Si(100)-(2×1), with one H on each dimer atom; the site: 1; the atom's end groups: F; the atom's bonds to the solid: 3; the kind of bond: one to the solid)", "what_changes": "the atom's replaced neighbours, and where an atom has unlike bonds the one that breaks", "here": "3 Ge, bond to *GeH (a dimer bond)"}], "method": {"slab": "The slab was cut from the bulk crystal, with 7 atomic layers and an H-capped back. The lowest 2 layers and their H are held. For this record DFT relaxed all but the 32 held atoms of the slab's 80 (Ge₃Si₅₃H₂₃F), in a periodic cell of 10.87 by 10.87 Å at 90° (1.18 nm²) that is 25 Å high.", "dft": "Plane-wave PAW DFT, with a cutoff of 570 eV (around which the plane waves fade out), a 2×2 mesh of k-points shifted from Γ by 0.5 and 0.5 of a step, Gaussian smearing of 0.01 eV and a dipole correction. Each gas is one molecule in a box, at the same cutoff. Structures were converged on r²SCAN+rVV10's own forces, to 0.03 eV/Å unless a doubt says otherwise, by our optimiser, in which a learned potential only chooses the next point. Each energy is then a single point with a search for lower electronic states, magnetic ones included. The values in HSE06-D3(BJ), rev-vdW-DF2, RPBE and ωB97M-V are such single points on r²SCAN+rVV10's structures, and not those methods' own minima or saddles. RPBE has no dispersion term, so can put a state that dispersion binds, as it does a large adsorbed molecule, far too high.", "search": "Paths were searched with the potential PET-MAD (PET-MAD-S 1.6, learned from r²SCAN without spin), with D3(BJ) added. From 1 choice of reacting atoms it relaxed 225 poses with the bonds half made, tried to climb from 28 of them to saddles, and drove the bonds from 42 other starts, and found 3 paths, repeats included. 3 of the lowest paths were then tried in DFT. The record gives one that runs downhill from the gas if there is one, and otherwise the lowest, preferring those without side reactions. Each saddle has a negative curvature in DFT, and was followed down on both sides. A lower path, or another reaction altogether, may exist. Any barrier between the gas and the path's start wasn't searched for in DFT. Beside those counts, a second search from 40 new starts, with another learned potential, offered DFT one further path. The lowest product was also sought by a second search, from new starts.", "zero_point_terms": "They are harmonic, from the vibrations of 13 atoms at and around the reacting bonds, with all the others held.", "warnings": "The optimiser's points go through the program's interface for dynamics, which can warn of a trajectory's energy whenever the search jumps to an unrelated structure. A real change of electronic state at a given structure shows against its single point, and is then listed as a doubt."}, "known_errors": ["Where 17 saddles from the same search were set against experiments, mostly for small molecules on silicon and metals, r²SCAN+rVV10's energy from the gas was off by 0.38 eV on average (70% of their mean size), and too low in 16. Against seven measured activation energies of eliminations from silanes, halodisilanes and germanes in the gas, r²SCAN+rVV10 with zero-point terms was off by 0.18 eV on average (8%), and missed our mark on the changes between like reactions (0.28 eV off, or about 100% of their mean size). On those molecules ωB97M-V (7%) and CCSD(T) (5%) met our marks. The highest step of one atom's removal didn't predict the measured activation energies of eight whole etches of Si and SiO₂, and missed our mark. Three of those, all by halogens or their atoms, had a stage for which no path to a stable product was found, and the other five were off by 0.8 eV on average (about 80%).", "In a random 44 steps with a whole barrier, a harder search from another seed moved that by a mean 0.04 eV (3%), and lowered no highest saddle by over 0.05 eV, but in two it found only a barrier 0.3 or 0.5 eV (5 or 48%) higher. Of eight with a partial or stray path, it lowered one by 1.05 eV (75% of those barriers' mean). Of 11 with no barrier, it gave a saddle in one. ", "Energies are electronic ones, extrapolated to no smearing, with no zero-point, thermal or entropy terms and no spin–orbit coupling. They hold for this slab and coverage, and the slab's size wasn't varied for this case."], "doubts": ["This is the flat monohydride, whereas a wafer that was last cleaned in HF is rougher and richer in H.", "Some of these results are doubtful; see the notes after them."], "reacting_bonds": {"mechanism_searched": "The reacting Si atom gains F, and the Ge atom from which it parts gains H. The proton goes by way of H₂O, which takes it and gives up one of its own.", "site_and_mechanism": "by a relay", "bonds_to_form": ["Si49–F81", "O83–H82", "Ge52–H84"], "bonds_to_break": ["F81–H82", "O83–H84", "Si49–Ge52"]}, "outcome": "One saddle was found on the path.", "values": [{"quantity": "barrier, for a later part of the step", "definition": "The energy of the saddle less that of the adsorbed complex. The path itself starts 0.69 eV above the latter, and no barrier between those two was calculated.", "eV": {"r²SCAN+rVV10": 0.83, "HSE06-D3(BJ)": 0.94, "rev-vdW-DF2": 0.84, "RPBE": 1.26}, "zero_point_term_to_add_eV": {"r²SCAN+rVV10": -0.04}}, {"quantity": "saddle's energy from the gas, for a later part of the step", "definition": "The energy of the saddle less that of the reactants apart. It's negative where the saddle lies below the gas's level.", "eV": {"r²SCAN+rVV10": 0.0, "HSE06-D3(BJ)": 0.22, "rev-vdW-DF2": 0.12, "RPBE": 0.98, "ωB97M-V": 0.17}, "agreement": "The slab's 4 methods with dispersion span 0.22 eV.", "zero_point_term_to_add_eV": {"r²SCAN+rVV10": 0.13}}, {"quantity": "reverse barrier, for a part of the step", "definition": "The energy of the saddle less that of the path's end.", "eV": {"r²SCAN+rVV10": 1.68, "HSE06-D3(BJ)": 1.66, "rev-vdW-DF2": 1.58, "RPBE": 1.74, "ωB97M-V": 1.89}, "agreement": "The slab's 4 methods with dispersion span 0.31 eV, or 18% of r²SCAN+rVV10's value.", "zero_point_term_to_add_eV": {"r²SCAN+rVV10": 0.04}}, {"quantity": "adsorption energy", "definition": "The energy of the adsorbed complex less that of the reactants apart. It's negative where the gas binds, before it reacts. Only places near the reacting sites were searched.", "eV": {"r²SCAN+rVV10": -0.83, "HSE06-D3(BJ)": -0.72, "rev-vdW-DF2": -0.73, "RPBE": -0.28}, "zero_point_term_to_add_eV": {"r²SCAN+rVV10": 0.17}}, {"quantity": "reaction energy", "definition": "The energy of the products apart less that of the reactants apart. It's negative where the step releases energy. The surface after was relaxed from this path's end, and may not be in its lowest form.", "eV": {"r²SCAN+rVV10": -1.45, "HSE06-D3(BJ)": -1.25, "rev-vdW-DF2": -1.28, "RPBE": -0.83, "ωB97M-V": -1.48}, "agreement": "The slab's 4 methods with dispersion agree on the sign, and span 0.23 eV, or 16% of r²SCAN+rVV10's value. RPBE, without dispersion, has the same sign as r²SCAN+rVV10.", "zero_point_term_to_add_eV": {"r²SCAN+rVV10": 0.03}}, {"quantity": "reaction energy before anything leaves", "definition": "The energy of the path's end less that of the reactants apart.", "eV": {"r²SCAN+rVV10": -1.68, "HSE06-D3(BJ)": -1.45, "rev-vdW-DF2": -1.47, "ωB97M-V": -1.72}, "zero_point_term_to_add_eV": {"r²SCAN+rVV10": 0.09}}, {"quantity": "desorption energy of what leaves", "definition": "The energy of the products apart less that of the path's end. It includes the surface's relaxation afterwards, and no barrier to it was searched for.", "eV": {"r²SCAN+rVV10": 0.23, "HSE06-D3(BJ)": 0.2, "rev-vdW-DF2": 0.19, "RPBE": -0.07, "ωB97M-V": 0.24}, "agreement": "The slab's 4 methods with dispersion agree on the sign, and span 0.05 eV, or 22% of r²SCAN+rVV10's value. RPBE, without dispersion, has the opposite sign to r²SCAN+rVV10.", "zero_point_term_to_add_eV": {"r²SCAN+rVV10": -0.06}}], "notes": ["A separate search over sites and conformers found no product of this equation alone that lies more than 0.05 eV below this path's.", "No rate is given, since the barrier or the vibrations that were calculated don't support one."], "states": {"about": "All of these are r²SCAN+rVV10's, unless a key names another method. An atom's number is its place in the cell, and a bonded neighbour is any atom within about 1.3 times the sum of the covalent radii, which at a saddle can be a mere contact. Energies count from the surface before the step, with any arriving gas far away. An imaginary wavenumber is from DFT's curvature along a direction that the optimiser's model gave, so its size is a lower limit. Stiff vibrations are the harmonic ones above 1300 cm⁻¹, of the atoms around the reacting bonds alone. Bader's charges are left out where their basins were doubtful, and on a slab with covalent bonds between like atoms, where their signs can mislead. Löwdin's are on another scale, and are too positive by the electrons that their orbitals miss, as their mean shows. A slab's gap and edges are those of the whole thin slab at its k-points, surface states and underside included, so they aren't the material's own. Those points omit Γ, so they can overstate even the slab's gap, and serve only to compare states. Where a molecule has no bound empty level, its LUMO is a state of its box. The dipole is the whole cell's, and is positive where its positive end is on top.", "in_order": [{"state": "the surface before the step", "is": "a minimum", "lengths_Å": {"Si49–Ge52": 2.44}, "stiff_vibrations_per_cm": [2070], "bonded_neighbours_Å": {"Si49": "F80 1.61, Ge48 2.38, Ge41 2.38, Ge52 2.44", "Ge52": "H75 1.53, Si43 2.39, Si44 2.39, Si49 2.44"}, "loewdin_charges_e": {"Si49": 0.77, "Ge52": -0.01, "mean of all atoms": 0.04}, "gap_eV": {"r²SCAN+rVV10": 1.67, "HSE06-D3(BJ)": 2.09}, "band_edges_from_the_vacuum_eV": {"r²SCAN+rVV10": {"highest_filled": -5.37, "lowest_empty": -3.7}, "HSE06-D3(BJ)": {"highest_filled": -5.62, "lowest_empty": -3.53}}, "dipole_e_Å": -0.08}, {"state": "the first arriving gas", "is": "a molecule of HF", "lengths_Å": {"F81–H82": 0.92}, "stiff_vibrations_per_cm": [4095], "bonded_neighbours_Å": {"F81": "H82 0.92", "H82": "F81 0.92"}, "loewdin_charges_e": {"F81": -0.46, "H82": 0.53, "mean of all atoms": 0.04}, "homo_lumo_gap_eV": {"r²SCAN+rVV10": 9.73, "HSE06-D3(BJ)": 10.74}}, {"state": "the second arriving gas", "is": "a molecule of H₂O", "lengths_Å": {"O83–H84": 0.96}, "stiff_vibrations_per_cm": [1643, 3811, 3912], "bonded_neighbours_Å": {"O83": "H84 0.96, H85 0.96", "H84": "O83 0.96"}, "loewdin_charges_e": {"O83": -0.73, "H84": 0.43, "mean of all atoms": 0.04}, "homo_lumo_gap_eV": {"r²SCAN+rVV10": 7.22, "HSE06-D3(BJ)": 7.97}}, {"state": "the adsorbed complex", "is": "a minimum off the path, the lowest that was found with the gas whole, which may lie at another site", "energy_eV": -0.83, "lengths_Å": {"O83–H82": 1.56, "F81–H82": 0.96, "O83–H84": 0.96, "H85–F80": 1.92, "F81–Si53": 3.11}, "stiff_vibrations_per_cm": [1640, 2061, 3185, 3724, 3860], "bonded_neighbours_Å": {"Si53": "H76 1.49, Si45 2.35, Si44 2.36, Si50 2.40", "F80": "Si49 1.63", "F81": "H82 0.96", "H82": "F81 0.96", "O83": "H84 0.96, H85 0.97", "H84": "O83 0.96", "H85": "O83 0.97"}, "loewdin_charges_e": {"Si53": 0.18, "F80": -0.48, "F81": -0.5, "H82": 0.46, "O83": -0.66, "H84": 0.44, "H85": 0.43, "mean of all atoms": 0.04}, "gap_eV": {"r²SCAN+rVV10": 1.67, "HSE06-D3(BJ)": 2.09}, "dipole_e_Å": 0.09}, {"state": "the path's start", "is": "a minimum", "energy_eV": -0.14, "lengths_Å": {"Si49–F81": 1.7, "O83–H82": 1.02, "Ge52–H84": 2.36, "F81–H82": 1.5, "O83–H84": 1.05, "Si49–Ge52": 2.79}}, {"state": "the saddle", "is": "a saddle", "energy_eV": 0.0, "lengths_Å": {"Si49–F81": 1.67, "O83–H82": 1.01, "Ge52–H84": 2.13, "F81–H82": 1.53, "O83–H84": 1.04, "Si49–Ge52": 3.3}, "angles_deg": {"H82–F81–Si49": 128, "Ge52–Si49–F81": 75, "F81–H82–O83": 160, "H84–O83–H82": 99, "O83–H84–Ge52": 146, "Si49–Ge52–H84": 82}, "imaginary_wavenumber_per_cm": 321, "stiff_vibrations_per_cm": [1594, 1626, 1791, 2479, 2987, 3383], "bonded_neighbours_Å": {"Si49": "F80 1.63, F81 1.67, Ge41 2.36, Ge48 2.38", "Ge52": "H75 1.60, Si43 2.37, Si44 2.39", "F81": "Si49 1.67", "H82": "O83 1.01", "O83": "H85 0.99, H82 1.01, H84 1.04", "H84": "O83 1.04"}, "loewdin_charges_e": {"Si49": 1.13, "Ge52": -0.36, "F81": -0.47, "H82": 0.45, "O83": -0.47, "H84": 0.39, "mean of all atoms": 0.04}, "gap_eV": {"r²SCAN+rVV10": 1.69, "HSE06-D3(BJ)": 2.11}, "dipole_e_Å": 0.38}, {"state": "the path's end", "is": "a minimum", "energy_eV": -1.68, "lengths_Å": {"Si49–F81": 1.61, "O83–H82": 0.96, "Ge52–H84": 1.52, "F81–H82": 1.95, "O83–H84": 2.66, "Si49–Ge52": 4.19}, "stiff_vibrations_per_cm": [1633, 2079, 2176, 3772, 3882], "bonded_neighbours_Å": {"Si49": "F80 1.60, F81 1.61, Ge48 2.36, Ge41 2.37", "Ge52": "H84 1.52, H75 1.54, Si43 2.38, Si44 2.39", "F81": "Si49 1.61", "H82": "O83 0.96", "O83": "H85 0.96, H82 0.96", "H84": "Ge52 1.52"}, "loewdin_charges_e": {"Si49": 1.25, "Ge52": 0.13, "F81": -0.47, "H82": 0.41, "O83": -0.72, "H84": -0.01, "mean of all atoms": 0.04}, "gap_eV": {"r²SCAN+rVV10": 1.71, "HSE06-D3(BJ)": 2.14}, "dipole_e_Å": 0.08}, {"state": "the surface after the step", "is": "a minimum", "lengths_Å": {"Si49–F81": 1.59, "Ge52–H84": 1.52, "Si49–Ge52": 4.17}, "stiff_vibrations_per_cm": [2077, 2156], "bonded_neighbours_Å": {"Si49": "F81 1.59, F80 1.60, Ge48 2.37, Ge41 2.37", "Ge52": "H84 1.52, H75 1.54, Si43 2.39, Si44 2.39", "F81": "Si49 1.59", "H84": "Ge52 1.52"}, "loewdin_charges_e": {"Si49": 1.27, "Ge52": 0.12, "F81": -0.47, "H84": 0.0, "mean of all atoms": 0.04}, "gap_eV": {"r²SCAN+rVV10": 1.71, "HSE06-D3(BJ)": 2.14}, "band_edges_from_the_vacuum_eV": {"r²SCAN+rVV10": {"highest_filled": -5.38, "lowest_empty": -3.67}, "HSE06-D3(BJ)": {"highest_filled": -5.64, "lowest_empty": -3.5}}, "dipole_e_Å": -0.09}, {"state": "the leaving gas", "is": "a molecule of H₂O", "lengths_Å": {"O83–H82": 0.96}, "stiff_vibrations_per_cm": [1642, 3812, 3914], "bonded_neighbours_Å": {"H82": "O83 0.96", "O83": "H82 0.96, H85 0.96"}, "loewdin_charges_e": {"H82": 0.43, "O83": -0.73, "mean of all atoms": 0.04}, "homo_lumo_gap_eV": {"r²SCAN+rVV10": 7.22, "HSE06-D3(BJ)": 7.97}}]}, "structures": {"about": "Positions in Å of the reacting groups and the atoms that hold them, with the vacuum along +z. The minima and saddles are r²SCAN+rVV10's. The slab is periodic in its plane, so two bonded atoms may be printed a cell apart.", "the path's start": "Ge41 4.16 6.76 13.72; Si43 4.01 1.38 13.74; Si44 6.72 4.12 13.72; Ge48 1.43 3.99 13.80; Si49 2.91 5.33 15.14; Ge52 4.80 3.30 14.91; H75 5.46 2.73 16.29; F80 1.71 6.37 15.59; F81 3.45 5.32 16.76; H82 4.85 5.14 17.25; O83 5.75 4.74 17.52; H84 5.71 3.82 17.02; H85 6.49 5.25 17.09", "the saddle": "Ge41 4.16 6.77 13.72; Si43 4.03 1.38 13.75; Si44 6.72 4.09 13.72; Ge48 1.41 3.98 13.80; Si49 2.70 5.52 15.08; Ge52 4.97 3.13 15.04; H75 5.87 2.40 16.13; F80 1.54 6.60 15.45; F81 3.18 5.36 16.67; H82 4.60 5.25 17.23; O83 5.49 4.85 17.50; H84 5.47 3.99 16.92; H85 6.22 5.39 17.11", "the path's end": "Ge41 4.16 6.78 13.78; Si43 4.02 1.37 13.73; Si44 6.79 4.14 13.77; Ge48 1.35 4.00 13.74; Si49 2.59 5.53 15.04; Ge52 5.56 2.57 15.09; H75 6.58 1.54 15.57; F80 1.55 6.59 15.66; F81 3.17 4.85 16.38; H82 4.78 5.23 17.41; O83 5.73 5.38 17.50; H84 4.90 3.14 16.34; H85 5.81 6.10 18.14"}, "notes_on_the_results": {"doubts": ["The path's start lies 0.69 eV above the adsorbed complex. No path up to it was converged, so a higher saddle may lie there.", "At the path's start F81–H82 parted already. No saddle was located for that, and one may lie higher.", "Another proposed path, which might be lower, came to nothing in DFT. It reacted in another way first."]}, "run_times": ["r²SCAN+rVV10 relaxation, with the learned potential PET-MAD choosing the steps, 8 runs (80 to 85 atoms): 36 to 102 s each on 16 vCPUs (AMD EPYC, Intel Xeon).", "r²SCAN+rVV10 single point, with a search for lower electronic states, 11 runs (80 to 85 atoms): 55 to 182 s each on 16 vCPUs (AMD EPYC, Intel Xeon).", "search for the step's paths with the learned potential PET-MAD and D3(BJ) (85 atoms): 5,671 s on 16 vCPUs (AMD EPYC).", "starts for a second search with the learned potential PET-MAD and D3(BJ) (85 atoms): 199 s on 8 vCPUs (AMD EPYC).", "searches for saddles and their ends with a learned potential, and not DFT (85 atoms): 26 s on one shared H100.", "single points on a second search's paths with the learned potential PET-MAD and D3(BJ) (85 atoms): 54 s on 4 vCPUs (AMD EPYC).", "r²SCAN+rVV10 relaxation of a molecule in the DFT code, with the learned potential PET-MAD choosing the steps, 3 runs (2 to 3 atoms): 11 to 22 s each on 8 vCPUs (AMD EPYC).", "r²SCAN+rVV10 single point of a molecule in the DFT code, with a search for lower electronic states, 3 runs (2 to 3 atoms): 12 to 18 s each on 8 vCPUs (AMD EPYC).", "r²SCAN+rVV10 search for saddles and their ends in the DFT code, with the learned potential PET-MAD choosing the steps (85 atoms): 1,434 s on 16 vCPUs (AMD EPYC).", "search for the lowest product with the learned potential PET-MAD and D3(BJ), 2 runs (82 to 85 atoms): 184 to 215 s each on 16 vCPUs (AMD EPYC, Intel Xeon).", "first guesses at the step's saddles with the learned potential PET-MAD and D3(BJ) (82 atoms): 242 s on 16 vCPUs (AMD EPYC).", "relaxations with a learned potential, and not DFT (82 atoms): 19 s on one shared H100.", "checks of the proposed structures with the learned potential PET-MAD and D3(BJ) (82 atoms): 14 s on 8 vCPUs (AMD EPYC).", "rev-vdW-DF2 single point of a molecule in the DFT code, with a search for lower electronic states, 3 runs (2 to 3 atoms): 9 to 22 s each on 8 vCPUs (AMD EPYC).", "RPBE single point of a molecule in the DFT code, with a search for lower electronic states, 3 runs (2 to 3 atoms): 6 to 14 s each on 8 vCPUs (AMD EPYC).", "HSE06-D3(BJ) single point of a molecule in the DFT code, with a search for lower electronic states, 3 runs (2 to 3 atoms): 12 to 13 s each on 8 vCPUs (AMD EPYC).", "ωB97M-V single point of a molecule in the DFT code, with a search for lower electronic states, 3 runs (2 to 3 atoms): 30 to 37 s each on 8 vCPUs (AMD EPYC).", "rev-vdW-DF2 single point, with a search for lower electronic states (80 atoms): 50 s on 16 vCPUs (AMD EPYC).", "RPBE single point, with a search for lower electronic states (80 atoms): 50 s on 16 vCPUs (AMD EPYC).", "HSE06-D3(BJ) single point, with a search for lower electronic states (80 atoms): 15 s on one H200.", "ωB97M-V single point, with a search for lower electronic states (80 atoms): 38 s on one H200.", "rev-vdW-DF2 single points on 4 structures in the DFT code, with a search for lower electronic states (85 atoms): 264 s on 16 vCPUs (AMD EPYC).", "RPBE single points on 4 structures in the DFT code, with a search for lower electronic states (85 atoms): 137 s on 16 vCPUs (AMD EPYC).", "HSE06-D3(BJ) single points on 4 structures in the DFT code, with a search for lower electronic states (85 atoms): 59 s on one H200.", "ωB97M-V single points on 4 structures in the DFT code, with a search for lower electronic states (85 atoms): 138 s on one H200.", "r²SCAN+rVV10 force constants by finite differences in the DFT code, 5 runs (80 to 85 atoms): 504 to 764 s each on 16 vCPUs (AMD EPYC, Intel Xeon).", "r²SCAN+rVV10 force constants by finite differences in the DFT code, 3 runs (2 to 3 atoms): 25 to 43 s each on 8 vCPUs (AMD EPYC)."]}